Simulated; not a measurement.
{"material": "amorphous SiO₂/largely crystalline HfO₂ with an oxide layer of 75% P and 25% Nb", "family": "dipole layers between amorphous silica and largely crystalline hafnia", "design": {"dopant": "Nb", "codopant": "P", "share": 75}, "added_cations_1e14_per_cm2": {"Nb": 1.81, "P": 5.44}, "method": "Learned potentials made this structure. NEP89 quenched the two films, and PET-MAD relaxed them, and then, with every mass set to 25 u, melted the middle of the stack at 5000 K, held it at 3200 K for 4.5 ps, cooled it to 1400 K in 9 ps and then to 100 K, and relaxed it. r²SCAN at 500 eV (PAW, Γ point, dipole correction) then relaxed it for up to 12 steps, towards 0.12 eV/Å. Atoms tagged 0 stayed where the potentials put them, and those tagged 2 moved as one body. The undoped stacks' and crystalline oxides' values were calculated beforehand in the DFT code, with the same PAW files. A threshold shift is the vacuum step of a blank, which is the same stack with a layer of HfO₂, less this stack's. Each film's order is measured by the strongest Bragg peak of its outermost 12 cations, which is 1 in a perfect crystal. With only that many atoms, even a glass has a sizeable peak by chance. They are mostly atoms that are held during the melt, so either film can be less ordered nearer the layer. A cell counts only if a chain of bonds to oxygen joins the silica to the hafnia. By our own rule, a bond is within 1.25 times the sum of two covalent radii, or 3.1 Å for Ag, Cd, Hg, Tl, Pb, Bi and Po. This test wasn't applied to the blank's cells, or to those of the check against measurements. In trials with P alone, no chain of bonds joined the silica to the hafnia in 3 of 16 cells. The shift of such a cell is that of two separate faces with the oxide between them, and not of a bonded gate stack.", "check_against_measurements": "This method missed its check: for six elements, differences between mean shifts were 0.32 V off, where 0.25 was allowed and predicting no change gives 0.44. That supports a large change's direction, and not its size. The other quantities are unchecked. No measured shift was compared for Nb. No measured shift was compared for P.", "limits": "There is no silicon channel, gate metal or fixed charge, and the layer was put at the interface by hand. The potentials have no explicit long-range electrostatics. PET-MAD's energies favour large dipoles more than r²SCAN's do, so it probably exaggerates differences between layers. The slab's free faces can set its gap. The melt's height is fixed by an assumed volume for each oxide, which the added thickness mostly repeats.", "zero_of_the_shifts": "The blank only adds HfO₂ to HfO₂, which should shift nothing, yet its vacuum step lies 0.26 ± 0.05 V from that of the stack with no layer, for an unknown cause. So the zero of these shifts is unsure by about that much, and those from the blank were mostly more negative than the measured ones.", "threshold_shift_of_all_cells_V": {"mean": -0.595, "standard_error": 0.086, "cells": 114, "mean_from_the_stack_with_no_layer": -0.318}, "r2SCAN": {"vacuum_step_hafnia_less_silica_eV": -1.065, "slab_gap_eV": 3.082, "highest_filled_state_shares": {"O": 0.95, "Si": 0.0, "Hf": 0.05, "P": 0.0, "Nb": 0.0}, "lowest_empty_state_shares": {"O": 0.31, "Si": 0.0, "Hf": 0.02, "P": 0.01, "Nb": 0.66}, "threshold_shift_V": 0.181, "largest_force_left_eV_per_angstrom": 0.117, "dopants": {"Nb": {"effective_coordination_number": 4.93, "oxygen_bond_angstrom": 1.93, "share_of_its_oxygens_on_Si": 0.25, "share_of_its_oxygens_on_Hf": 0.12}, "P": {"effective_coordination_number": 3.95, "oxygen_bond_angstrom": 1.535, "share_of_its_oxygens_on_Si": 0.21, "share_of_its_oxygens_on_Hf": 0.62}}, "strongest_Bragg_peak_of_the_outermost": {"Hf": 1.0, "Si": 0.58}, "fewest_bonds_to_cut_to_part_the_films": 4, "Si_O_Si_bridges": 44, "oxygens_on_one_Si": 8, "O_O_bonds": 0}, "structure_from_the_learned_potentials": {"cell_angstrom": [10.5, 10.5, 30.0], "elements": "O Si O O O O Si O O O Si O O Si O O Si Si Si O O Si O O O Si Si O Si O O O Si O O Si Si O O Si O Si O Si O O O O Si Si O O Si O O Si O O Si O O O O O O O Si O O O Si O O O Hf O O O O O Hf O O Hf O O Hf O O O Hf O O O Hf O O O Hf O Hf O O O O O O O O O O O Hf O O Hf Hf Hf O O Hf O O Hf Hf Hf Hf Hf Hf Hf O O O Hf Hf Hf O O O O O O Hf O P O O O O O O O O P O P O O O Nb O O P O O Nb O O O O P P", "tags": "0100100010110011011101001011001101001001100010000001001000010111011011111122122211121122122121122121112221121222221121222221212221111111211112121111111111111111111111111111", "positions_angstrom": [[7.891, 5.193, 6.258], [9.294, 1.88, 10.321], [6.822, 0.282, 7.988], [1.609, 0.13, 7.939], [1.755, 2.132, 10.149], [0.536, 1.276, 5.817], [8.693, 3.921, 6.923], [8.406, 7.182, 7.96], [2.785, 3.112, 15.032], [0.491, 7.145, 7.852], [8.841, 4.85, 10.001], [7.786, 1.74, 9.794], [2.058, 3.404, 5.309], [9.74, 7.282, 8.898], [9.933, 6.065, 9.972], [5.185, 10.084, 10.141], [4.563, 2.6, 8.197], [9.846, 7.745, 13.631], [3.032, 3.887, 13.66], [7.483, 5.72, 10.42], [5.439, 8.671, 7.692], [10.18, 9.527, 11.01], [3.94, 5.146, 5.17], [1.858, 6.798, 5.579], [2.915, 7.536, 9.75], [4.308, 0.776, 5.868], [6.386, 6.945, 10.176], [9.85, 8.724, 12.371], [6.03, 9.64, 8.842], [7.02, 7.79, 5.786], [5.666, 7.628, 11.494], [1.864, 7.1, 12.026], [7.302, 1.797, 8.254], [9.642, 8.698, 9.712], [4.41, 7.724, 5.424], [0.564, 7.515, 6.256], [5.105, 9.165, 11.516], [9.622, 7.086, 5.628], [4.414, 2.258, 5.12], [2.86, 3.321, 10.486], [9.658, 0.57, 11.256], [1.221, 1.483, 8.741], [6.127, 2.892, 8.295], [3.434, 6.524, 5.906], [2.856, 3.335, 12.116], [3.928, 3.719, 7.242], [5.436, 10.142, 5.511], [4.317, 1.161, 7.46], [8.194, 6.815, 6.379], [3.628, 3.622, 5.654], [8.135, 2.38, 6.97], [1.288, 9.453, 10.796], [0.884, 2.815, 6.238], [3.536, 6.479, 7.516], [10.124, 1.488, 8.976], [1.424, 10.497, 6.317], [8.848, 4.271, 8.483], [2.868, 0.084, 5.58], [5.616, 8.594, 6.075], [9.336, 3.481, 10.83], [0.703, 9.109, 5.998], [6.916, 8.382, 9.557], [2.834, 4.852, 9.809], [3.542, 9.125, 11.832], [10.112, 3.799, 6.149], [4.134, 2.645, 9.745], [3.577, 6.18, 9.116], [1.507, 2.741, 7.754], [5.173, 6.152, 9.436], [7.175, 10.473, 14.75], [2.4, 8.31, 11.062], [6.483, 2.478, 14.096], [3.647, 5.101, 17.059], [6.612, 6.292, 21.14], [10.094, 0.676, 23.351], [8.346, 10.06, 23.064], [10.214, 0.772, 21.267], [6.594, 9.738, 24.876], [8.345, 7.336, 22.872], [8.341, 2.086, 22.865], [6.32, 1.381, 16.082], [4.365, 1.202, 16.684], [8.225, 0.523, 19.32], [4.843, 8.59, 24.453], [9.066, 8.327, 14.905], [7.223, 7.972, 16.405], [1.342, 8.592, 24.457], [1.342, 4.813, 23.067], [5.827, 10.008, 12.712], [4.843, 10.06, 23.061], [8.342, 3.337, 24.451], [7.139, 3.303, 20.182], [8.344, 4.811, 23.064], [10.139, 3.29, 20.514], [6.971, 3.984, 18.26], [3.094, 2.045, 24.82], [3.098, 7.296, 24.829], [6.341, 10.328, 17.433], [6.593, 5.925, 23.355], [2.6, 0.834, 21.146], [8.174, 7.545, 20.821], [2.719, 8.543, 20.727], [4.841, 4.812, 23.065], [6.59, 7.297, 24.824], [6.592, 2.045, 24.818], [3.148, 6.177, 21.282], [2.462, 9.393, 17.071], [4.839, 7.337, 22.869], [8.554, 7.67, 18.845], [4.841, 2.086, 22.864], [10.089, 2.044, 24.823], [1.342, 10.061, 23.064], [3.092, 0.676, 23.349], [1.34, 7.339, 22.874], [4.802, 1.013, 19.598], [8.489, 1.799, 20.715], [8.344, 8.589, 24.455], [3.513, 3.009, 17.061], [3.092, 9.738, 24.877], [1.339, 2.088, 22.867], [4.842, 3.337, 24.45], [10.095, 9.736, 24.88], [10.09, 7.294, 24.833], [1.434, 6.927, 20.558], [10.092, 5.927, 23.358], [1.845, 2.572, 20.446], [1.341, 3.339, 24.453], [6.595, 0.674, 23.349], [3.092, 5.927, 23.357], [6.344, 10.304, 19.502], [10.369, 8.324, 20.927], [3.41, 3.472, 20.964], [6.652, 1.028, 21.292], [4.481, 9.428, 17.093], [4.722, 7.518, 20.647], [5.165, 2.592, 20.595], [6.592, 4.485, 24.878], [5.095, 3.388, 18.615], [9.809, 5.816, 21.06], [7.539, 2.509, 17.143], [4.528, 7.419, 16.799], [10.092, 4.484, 24.88], [1.191, 9.888, 20.832], [3.091, 4.485, 24.88], [4.675, 6.108, 17.564], [4.862, 8.864, 19.04], [2.09, 5.234, 13.638], [0.004, 8.983, 16.952], [6.786, 4.995, 14.516], [0.984, 10.184, 18.874], [6.506, 8.052, 14.002], [0.986, 5.065, 19.53], [8.915, 6.117, 16.238], [1.231, 9.038, 17.88], [6.647, 8.791, 20.852], [2.162, 6.786, 13.55], [2.226, 2.558, 18.517], [4.661, 4.273, 13.634], [4.886, 9.655, 15.052], [7.617, 6.705, 14.83], [3.358, 7.385, 14.111], [4.49, 6.281, 19.083], [10.04, 4.728, 19.92], [8.948, 4.81, 18.885], [0.801, 7.257, 14.182], [8.92, 7.805, 17.044], [6.158, 5.64, 17.379], [8.828, 6.469, 13.366], [1.336, 7.669, 18.585], [5.396, 3.466, 15.952], [6.123, 9.545, 14.179], [5.834, 3.773, 14.512]]}, "structure_after_r2SCAN": {"cell_angstrom": [10.5, 10.5, 30.0], "elements": "O Si O O O O Si O O O Si O O Si O O Si Si Si O O Si O O O Si Si O Si O O O Si O O Si Si O O Si O Si O Si O O O O Si Si O O Si O O Si O O Si O O O O O O O Si O O O Si O O O Hf O O O O O Hf O O Hf O O Hf O O O Hf O O O Hf O O O Hf O Hf O O O O O O O O O O O Hf O O Hf Hf Hf O O Hf O O Hf Hf Hf Hf Hf Hf Hf O O O Hf Hf Hf O O O O O O Hf O P O O O O O O O O P O P O O O Nb O O P O O Nb O O O O P P", "tags": "0100100010110011011101001011001101001001100010000001001000010111011011111122122211121122122121122121112221121222221121222221212221111111211112121111111111111111111111111111", "positions_angstrom": [[7.891, 5.193, 6.258], [9.293, 1.903, 10.311], [6.822, 0.282, 7.988], [1.609, 0.13, 7.939], [1.748, 2.144, 10.141], [0.536, 1.276, 5.817], [8.693, 3.921, 6.923], [8.406, 7.182, 7.96], [2.712, 3.298, 15.005], [0.491, 7.145, 7.852], [8.83, 4.861, 9.998], [7.786, 1.753, 9.79], [2.058, 3.404, 5.309], [9.74, 7.282, 8.898], [9.929, 6.068, 9.967], [5.157, 10.095, 10.107], [4.563, 2.6, 8.197], [9.821, 7.855, 13.621], [2.94, 4.01, 13.601], [7.479, 5.741, 10.418], [5.439, 8.671, 7.692], [10.193, 9.564, 10.968], [3.94, 5.146, 5.17], [1.858, 6.798, 5.579], [2.924, 7.573, 9.742], [4.308, 0.776, 5.868], [6.385, 6.974, 10.194], [9.862, 8.772, 12.325], [6.03, 9.64, 8.842], [7.02, 7.79, 5.786], [5.685, 7.691, 11.505], [1.788, 7.205, 11.995], [7.302, 1.797, 8.254], [9.654, 8.712, 9.685], [4.41, 7.724, 5.424], [0.564, 7.515, 6.256], [5.101, 9.22, 11.508], [9.622, 7.086, 5.628], [4.414, 2.258, 5.12], [2.843, 3.345, 10.47], [9.662, 0.595, 11.234], [1.221, 1.483, 8.741], [6.127, 2.892, 8.295], [3.434, 6.524, 5.906], [2.807, 3.371, 12.093], [3.928, 3.719, 7.242], [5.436, 10.142, 5.511], [4.317, 1.161, 7.46], [8.194, 6.815, 6.379], [3.628, 3.622, 5.654], [8.135, 2.38, 6.97], [1.3, 9.524, 10.735], [0.884, 2.815, 6.238], [3.536, 6.479, 7.516], [10.121, 1.507, 8.962], [1.424, 10.497, 6.317], [8.848, 4.271, 8.483], [2.868, 0.084, 5.58], [5.616, 8.594, 6.075], [9.324, 3.496, 10.827], [0.703, 9.109, 5.998], [6.929, 8.4, 9.553], [2.83, 4.878, 9.797], [3.541, 9.15, 11.829], [10.112, 3.799, 6.149], [4.117, 2.663, 9.738], [3.576, 6.207, 9.117], [1.507, 2.741, 7.754], [5.165, 6.186, 9.462], [7.16, 10.753, 14.656], [2.394, 8.373, 11.032], [6.386, 2.755, 13.99], [3.567, 5.453, 16.962], [6.541, 6.724, 21.05], [10.02, 1.152, 23.248], [8.272, 10.536, 22.961], [10.148, 1.244, 21.163], [6.52, 10.214, 24.773], [8.271, 7.813, 22.769], [8.267, 2.563, 22.761], [6.273, 1.687, 15.984], [4.321, 1.526, 16.608], [8.141, 0.931, 19.239], [4.769, 9.067, 24.35], [9.046, 8.525, 14.85], [7.216, 8.319, 16.383], [1.268, 9.068, 24.354], [1.268, 5.29, 22.963], [5.82, 10.163, 12.628], [4.769, 10.537, 22.958], [8.268, 3.814, 24.347], [7.063, 3.725, 20.041], [8.27, 5.288, 22.961], [10.045, 3.736, 20.409], [6.917, 4.364, 18.108], [3.02, 2.521, 24.717], [3.024, 7.773, 24.726], [6.275, 10.653, 17.34], [6.519, 6.402, 23.252], [2.526, 1.299, 21.05], [8.08, 7.994, 20.736], [2.614, 8.98, 20.573], [4.767, 5.289, 22.962], [6.516, 7.774, 24.721], [6.518, 2.522, 24.715], [3.056, 6.635, 21.167], [2.351, 9.775, 16.952], [4.765, 7.814, 22.766], [8.504, 8.082, 18.777], [4.767, 2.563, 22.761], [10.015, 2.52, 24.72], [1.268, 10.538, 22.96], [3.018, 1.152, 23.246], [1.266, 7.816, 22.771], [4.722, 1.432, 19.475], [8.405, 2.234, 20.608], [8.27, 9.066, 24.352], [3.456, 3.335, 17.011], [3.018, 10.214, 24.774], [1.265, 2.565, 22.764], [4.768, 3.814, 24.347], [10.021, 10.213, 24.777], [10.016, 7.771, 24.729], [1.329, 7.38, 20.448], [10.018, 6.404, 23.255], [1.761, 3.044, 20.375], [1.267, 3.816, 24.349], [6.521, 1.151, 23.246], [3.018, 6.404, 23.254], [6.259, 10.718, 19.404], [10.296, 8.781, 20.85], [3.347, 3.925, 20.836], [6.566, 1.474, 21.186], [4.38, 9.802, 17.018], [4.641, 7.911, 20.527], [5.091, 3.013, 20.47], [6.518, 4.962, 24.775], [5.036, 3.785, 18.489], [9.715, 6.258, 20.939], [7.459, 2.847, 17.042], [4.426, 7.793, 16.704], [10.018, 4.961, 24.777], [1.124, 10.351, 20.727], [3.017, 4.962, 24.777], [4.598, 6.47, 17.434], [4.747, 9.273, 18.95], [1.936, 5.304, 13.521], [-0.133, 9.46, 16.848], [6.666, 5.273, 14.395], [0.91, 10.622, 18.767], [6.5, 8.301, 13.993], [0.899, 5.502, 19.421], [8.83, 6.377, 16.242], [1.106, 9.481, 17.763], [6.546, 9.22, 20.759], [2.091, 6.851, 13.507], [2.143, 2.95, 18.448], [4.533, 4.497, 13.545], [4.86, 9.952, 14.964], [7.556, 6.926, 14.857], [3.329, 7.366, 14.062], [4.498, 6.654, 18.963], [9.952, 5.166, 19.806], [8.87, 5.225, 18.763], [0.771, 7.37, 14.186], [8.905, 8.129, 16.986], [6.074, 5.996, 17.167], [8.777, 6.602, 13.41], [1.157, 8.098, 18.459], [5.32, 3.767, 15.858], [6.115, 9.798, 14.125], [5.732, 4.047, 14.408]]}, "notes_on_the_results": {"note": "This is one small cell. Its step scatters from cell to cell by 0.6 to 1.2 V, depending on the layer, so only the mean of many is a prediction. A state's shares are as the DFT code divides it among the atoms, and another division would give other shares. In 30 of the 114 cells in the mean, cutting 3 bonds or fewer would part the two films. The other 84 have a mean shift of −0.62 ± 0.10 V."}, "run_times": ["melt and quench of 2 cells with the learned potential PET-MAD, 64 runs (172 atoms): 2,128 to 6,033 s each on 4 vCPUs (AMD EPYC, Intel Xeon).", "r²SCAN relaxation, 127 runs (172 atoms): 105 to 955 s each on 16 vCPUs (AMD EPYC, Intel Xeon).", "HSE06 single point, 3 runs (172 atoms): 422 to 523 s each on 16 vCPUs (AMD EPYC, Intel Xeon)."]}